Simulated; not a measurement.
{"formula": "BaMgZnGe2", "space_group": "I-4m2", "property": "Bader charges", "method": {"name": "r²SCAN, with Bader's analysis of the density", "program": "our DFT code", "known_error": "In our tests on over 100 crystals, our DFT code's and VASP's mean charges of an element differed by 0.01 e in the median, and by about 0.3 e at most, in perchlorates, where our DFT code's match a calculation with all the electrons."}, "notes": ["A Bader charge is not an oxidation state: in a salt it's usually smaller, and in an alloy it also counts how the atoms share the space.", "Our own script averages the atoms' charges, and gives any maximum of the density on a bond between two like atoms of a non-metal or metalloid to those atoms.", "Electrons between the atoms, as in an electride, count as an atom's unless the density has a maximum there."], "values": {"mean_charges_e": {"Ba": 1.23, "Mg": 1.52, "Zn": 0.02, "Ge": -1.38}, "mean_basin_volumes_Å3": {"Ba": 26.7, "Mg": 7.1, "Zn": 19.1, "Ge": 31.2}}, "structure": {"cell": {"a": 4.576, "c": 11.016}, "sites": [["Ba", "2a", 0, 0, 0], ["Mg", "2c", 0, 0.5, 0.25], ["Zn", "2d", 0, 0.5, 0.75], ["Ge", "4e", 0, 0, 0.3814]], "relaxed_in": "r²SCAN", "starting_structure": "a calculated one from the Alexandria database"}, "ground_state": {"method": "r²SCAN", "program": "our DFT code", "energy_above_hull_meV_per_atom": 7, "magnetic_order": "none"}, "run_times": {"this_property": ["Our DFT code, r²SCAN single point with Bader charges (5 atoms, 864 k-points): 22 s on 4 vCPUs (AMD EPYC)."]}}